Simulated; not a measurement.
{"formula": "CdNpBr6", "space_group": "C2/m", "property": "electric field gradients and quadrupole couplings", "method": {"name": "r²SCAN+rVV10", "program": "our DFT code", "known_error": "In our tests on 74 crystals, none a known magnet or with a U, 83 quadrupole couplings lay typically 10% from the measured ones, but small ones can be far off, and in four salts with nearly degenerate d orbitals Fe's Mössbauer splittings were mostly 1.6 to 3 times too large."}, "notes": ["The gradients are for atoms at rest. Vzz is the tensor's principal value of largest size. A coupling is the size of eQVzz/h, for the isotope's tabulated quadrupole moment Q (Stone, IAEA, INDC(NDS)-0833, 2021). A site's number counts its element's sites in the structure's order.", "Spin–orbit coupling is left out, which can move the gradients at and beside Np. In our tests it moved some heavy elements' by next to nothing, and Bi's in Bi₂Se₃ by over half.", "The gradients are those of the magnetic state, whose order, uneven filling of the orbitals or slight distortion can give a site a gradient or an asymmetry that the structure's symmetry forbids. Where it makes a site's atoms differ, the largest is given. An NQR line leaves out the hyperfine field of that order, which would split it.", "The remaining notes are on the crystal's structure and ground state.", "A partly filled 5f shell has several states in r²SCAN, and a calculation can end in one that is up to 0.1 eV per atom above the lowest, with another gap and another ranking of the magnetic orders.", "The ground state's moments on neptunium are the spins alone, without the orbital moments that spin–orbit coupling brings. The real moments on neptunium, and their order, may be quite different, or they may vanish.", "r²SCAN puts the filled 5f levels of neptunium too high and the empty ones too low, so the real gap may be much wider than r²SCAN's, as it was by 1.5 to 2 eV in our tests of three dioxides.", "r²SCAN+rVV10 can choose the wrong magnetic order, or give one to a crystal that really has none."], "values": {"sites": {"Cd": {"Vzz_1e21_V_per_m2": 6.93, "asymmetry": 0.03}, "Np": {"Vzz_1e21_V_per_m2": null}, "Br1": {"Vzz_1e21_V_per_m2": 22.5, "asymmetry": 0.01, "Vzz_axis": "along its bonds to Cd and Np", "isotope": "79Br", "quadrupole_coupling_size_MHz": 168, "highest_NQR_line_MHz": 84.0}, "Br2": {"Vzz_1e21_V_per_m2": -16.8, "asymmetry": 0.45, "Vzz_axis": "at 90° to its shortest bond (to Cd)", "isotope": "79Br", "quadrupole_coupling_size_MHz": 125, "highest_NQR_line_MHz": 64.8}}}, "structure": {"cell": {"a": 6.828, "b": 11.71, "c": 6.827, "beta": 109.44}, "sites": [["Cd", "2a", 0, 0, 0], ["Np", "2d", 0, 0.5, 0.5], ["Br", "4i", 0.2548, 0, 0.7444], ["Br", "8j", 0.2466, 0.1656, 0.2461]], "relaxed_in": "r²SCAN+rVV10", "starting_structure": "a calculated one from the Alexandria database"}, "ground_state": {"method": "r²SCAN+rVV10", "program": "our DFT code", "energy_above_hull_meV_per_atom": 20, "magnetic_order": "antiferromagnetic"}, "repeats": [{"of": "a calculation of field gradients", "report": ["Where the record gives no value, any figure that this repeat has for it isn't a value either.", "Electric field gradients at Br, by VASP in r²SCAN+rVV10, for the crystal at rest. Vzz is the tensor's principal value of largest size, in 10²¹ V/m², and η its asymmetry. C_Q is the size of eQVzz/h, for ⁷⁹Br, which has spin 3/2 and Q = +308.7 mb. Every atom is held where it was in our DFT code's calculation of the field gradients.", "Br1: Vzz = +18.0 along its bonds to Cd and Np and η = 0.04, so ⁷⁹Br has C_Q = 134 MHz and its NQR line at 67.1 MHz.", "Br2: Vzz = −18.2 at 90° to its shortest bond (to Cd) and η = 0.42, so ⁷⁹Br has C_Q = 136 MHz and its NQR line at 70.0 MHz.", "Of these sites Br2 counts, since its gradient is the largest.", "Vzz at other sites: Cd +5.40, Np −5.60. Vzz at Np is unsure, since the f shell may be partly filled, and this calculation can't be relied on for which of its orbitals are filled.", "Spin–orbit coupling is left out, which can move the gradients at and beside Np.", "In our tests in r²SCAN, gradients of over 10²¹ V/m² differed between the two codes by 2.5% in the median, and by 14% or more at one site in ten.", "The number of sites follows from the structure, which the repeat holds, so it isn't checked."]}], "notes_on_the_results": {"notes": ["In 10²¹ V/m², Vzz comes out as −2.56 (asymmetry 0.58) at Np. That isn't given as a value, since the f shell may be partly filled, and this calculation can't be relied on for which of its orbitals are filled.", "By Löwdin's projections, Br1's p orbital along the axis of Vzz holds 1.68 electrons, and the two across it 1.85 each on average; Br2's p orbital along the axis of Vzz holds 1.87 electrons, and the two across it 1.74 each on average. These counts move charge from anions to cations, so they compare only between sites with like neighbours, and to about 0.03 electron. In our tests an imbalance of under 0.2 electron followed the gradient poorly."]}, "run_times": {"this_property": ["Our DFT code, r²SCAN+rVV10 single point with electric field gradients (16 atoms, 90 k-points, spin-polarised): 2.7 min on 16 vCPUs (Intel Xeon).", "Our DFT code, r²SCAN+rVV10 single point (16 atoms, 90 k-points, spin-polarised): 2.9 min on 16 vCPUs (Intel Xeon).", "Together these used 89 vCPU-minutes."]}}